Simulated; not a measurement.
{"formula": "K2Mg(CO3)2", "space_group": "R-3m", "property": "the thermal expansion, the Grüneisen parameter, and the volume and bulk modulus when warm", "method": {"name": "quasi-harmonic phonons, starting from the crystal as relaxed in r²SCAN", "program": "The DFT code; the learned potential PET-OMAD; the learned potential PET-MAD; the learned potential PET-OMat", "settings": {"functional": "PBEsol", "axes": false}, "run_in": "PBEsol", "by_quantity": ["bulk modulus: PBEsol, Reuss's bound at 300 K, on the crystal relaxed again in that", "Grüneisen parameter: PBEsol, quasi-harmonic to first order, at 300 K, on the crystal relaxed again in that", "heat capacity: PBEsol, quasi-harmonic to first order, at constant pressure, with the electrons' part, if any, at 300 K, on the crystal relaxed again in that", "linear thermal expansion: PBEsol, quasi-harmonic to first order, at 300 K, on the crystal relaxed again in that; a mean over directions"], "in_general": "Phonons at a few wavevectors are calculated with the crystal pulled and pushed, after relaxing it in the chosen functional. Grüneisen's relation gives the expansion, at the volume of 0 K. Further anharmonicity and magnetic disorder are left out. For 50 simple crystals at 300 K, PBEsol and r²SCAN were typically 5–10% off measurement, and one time in ten a quarter off (Adachi, 2009; Corruccini and Gniewek, 1961; others). The DFT code gives the forces and stresses. Our own scripts take the compliance and the phonons by finite differences, and sum over the modes. Learned potentials, on structures that they relaxed, usually guide the choice of wavevectors and swelling.", "caveats": ["Learned potentials only chose its wavevectors and screened its stability.", "Here the full approximation takes each frequency as a straight line in the strain. In our test on seven cubic crystals, a fifth to a third of its rise over the first-order value came from that simplification.", "This first-order formula was chosen here over the full quasi-harmonic one because it matched measured expansions better, and this crystal may have been among those compared."]}, "caution": "Some of these results are doubtful; see the notes after them.", "structure": {"cell": {"a": 5.154, "c": 17.184}, "sites": [["K", "6c", 0, 0, 0.2103], ["Mg", "3a", 0, 0, 0], ["C", "6c", 0, 0, 0.404], ["O", "18h", 0.1443, 0.8557, 0.5947]], "relaxed_in": "r²SCAN", "starting_structure": "a calculated one from the Materials Project"}, "values": {"mean_linear_thermal_expansion_at_300_K_by_PBEsol_in_10⁻⁶/K": 24.3, "mean_linear_thermal_expansion_from_300_to_1000_K_by_PBEsol_in_10⁻⁶/K": null, "mean_Grüneisen_parameter_at_300_K_by_PBEsol": 1.42, "thermal_pressure_coefficient_at_300_K_by_PBEsol_in_MPa/K": 3.28, "Reuss_bulk_modulus_at_300_K_by_PBEsol_in_GPa": "40.3 (and 48.9 at 0 K without vibrations)", "heat_capacity_at_constant_pressure_at_300_K_by_PBEsol_in_J/(K·mol_of_atoms)": 17.4, "volume_at_300_K_with_vibrations_by_PBEsol_in_Å³_per_atom": "12.33 (and 11.99 without them)", "mean_linear_thermal_expansion_at_300_K_in_the_full_quasi-harmonic_approximation_by_PBEsol_in_10⁻⁶/K": null, "share_of_the_positive_part_of_the_expansion_at_300_K_that_modes_with_a_negative_Grüneisen_parameter_cancel_by_PBEsol_in_%": 0}, "notes_on_the_results": {"notes": ["Thermal expansion, quasi-harmonic to first order, in the DFT code with PBEsol, after relaxing the crystal again in that method, to 11.99 Å³ per atom. The phonons are frozen waves at one special wavevector, in a supercell of 22 atoms, with the crystal pulled and pushed by up to 0.8%. The wavevectors were chosen by the learned potentials PET-OMAD and PET-MAD, which give 26.3 and 21.0 × 10⁻⁶/K for the mean coefficient, on structures that the potentials relaxed and DFT didn't. In our tests such a set typically missed a denser one's mean coefficient by 1%, and one time in ten by 4%.", "At 300 K the mean linear coefficient is 24.3 × 10⁻⁶/K. The mean coefficient is 15.7 at 100 K, 22.3 at 200 K, 25.3 at 400 K, 25.8 at 500 K and 26.4 at 700 K. By 1000 K its mean length has changed by over 1.7%, beyond which this first-order theory isn't trusted. At face value, and if the crystal stays solid, it gives 26.8 at 1000 K, 27.0 at 1300 K and an average of 26.1 from 300 to 1000 K, which isn't counted as a result. The modes and the stiffness are kept as at 0 K, so a real crystal's coefficient usually rises further when hot.", "At 300 K the coefficient is the mean Grüneisen parameter, 1.42, times the heat capacity, 2.30 J/(K cm³), over three times the bulk modulus, 44.9 GPa by Reuss's bound, all at the volume that zero-point motion gives at 0 K. The first two multiply to the thermal pressure coefficient, by which the pressure rises at fixed volume: 3.28 MPa/K. The full quasi-harmonic approximation, which lets the crystal soften as it swells, gives 30.3 × 10⁻⁶/K, which differs by over 15%, and so isn't counted as a result. In our test on alkali halides it was, in PBEsol, 30 to 60% above measurement, and in r²SCAN 10 to 25%, while the first-order value was within 10% in both. Here the full approximation takes each frequency as a straight line in the strain. In our test on seven cubic crystals, a fifth to a third of its rise over the first-order value came from that simplification.", "The lowest third of the modes, at 137 cm⁻¹ on average and with 49% of their kinetic energy on K, have a Grüneisen parameter of 1.96, and add 15.9 × 10⁻⁶/K to the mean coefficient. For the middle third (292 cm⁻¹, 64% on O) those are 1.14 and 8.1, and for the highest (1055 cm⁻¹, 57% on O) 0.15 and 0.3. In our test, a finer set of wavevectors typically moved such a parameter by under 0.1, but by up to 0.4, and a frequency by up to 6%. Modes with a negative Grüneisen parameter cancel under 1% of what the rest adds.", "Zero-point motion changes the static crystal's volume by +1.30%, and warming to 300 K by a further +1.51%, which makes 12.33 Å³ per atom. That takes the bulk modulus from the static crystal's 48.9 GPa to 40.3. The heat capacity at 300 K is 16.9 J/(K·mol of atoms) at constant volume, and 17.4 at constant pressure.", "The calculated modes' frequencies follow, in cm⁻¹ at the volume of 0 K, with each one's Grüneisen parameter under an even pressure in brackets. At q = (0, 1/2, 1): 94 (4.81), 99 (3.05), 103 (2.20), 106 (1.08), 125 (0.33), 132 (1.14), 153 (1.98), 156 (1.38), 166 (2.46), 180 (1.09), 196 (1.99), 197 (1.72), 203 (1.03), 218 (1.08), 218 (1.23), 242 (0.55), 245 (0.77), 290 (1.04), 302 (1.90), 303 (1.52), 334 (1.12), 658 (0.16), 668 (0.20), 674 (0.20), 675 (0.18), 840 (−0.04), 849 (0.02), 1082 (0.23), 1083 (0.24), 1373 (0.22), 1426 (0.25), 1446 (0.24), 1491 (0.18). Here q is in the reciprocal axes of the conventional cell.", "In DFT the crystal is stable at the wavevectors that were calculated, near the volume that zero-point motion gives it, and hasn't been tested elsewhere. It is stable throughout the zone in the learned potentials PET-OMAD, PET-MAD and PET-OMat, on structures that the potentials relaxed and DFT didn't. Left out are defects, melting and other changes of phase, and any anharmonicity beyond the modes' shift with strain."], "on_the_method": {"caveats": ["The wavevectors were chosen by the learned potentials PET-OMAD and PET-MAD, which give 26.3 and 21.0 × 10⁻⁶/K for the mean coefficient, on structures that the potentials relaxed and DFT didn't. In our tests such a set typically missed a denser one's mean coefficient by 1%, and one time in ten by 4%.", "The full quasi-harmonic approximation, which lets the crystal soften as it swells and here, as a simplification, takes each frequency as a straight line in the strain, gives 30.3 × 10⁻⁶/K, which differs by over 15%, and so isn't counted as a result. In our test on alkali halides it was, in PBEsol, 30 to 60% above measurement, and in r²SCAN 10 to 25%, while the first-order value was within 10% in both.", "For the middle third (292 cm⁻¹, 64% on O) those are 1.14 and 8.1, and for the highest (1055 cm⁻¹, 57% on O) 0.15 and 0.3. In our test, a finer set of wavevectors typically moved such a parameter by under 0.1, but by up to 0.4, and a frequency by up to 6%."]}}, "run_times": {"this_calculation": ["PBEsol single point, 40 runs: from 4 s (11 atoms, 108 k-points) to 30 s (22 atoms, 48 k-points) on 4 vCPUs, summing to 8.7 min.", "PBEsol relaxation (11 atoms, 108 k-points, 5 steps): 7 s on 4 vCPUs (AMD EPYC).", "The learned potential PET-OMAD, relaxation, and quasi-harmonic phonons in supercells (11-atom unit cell): 71 s on 4 vCPUs (AMD EPYC).", "The learned potential PET-MAD, relaxation, and quasi-harmonic phonons in supercells (11-atom unit cell): 86 s on 4 vCPUs (AMD EPYC).", "The learned potential PET-OMat, relaxation, and quasi-harmonic phonons in supercells (11-atom unit cell): 71 s on 4 vCPUs (AMD EPYC).", "Together these used 50 vCPU-minutes."]}}